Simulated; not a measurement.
{"formula": "RbCaSb", "space_group": "P4/nmm", "property": "lattice thermal conductivity", "of": {"temperature_K": 600}, "method": {"name": "the phonons' Boltzmann equation with three-phonon, four-phonon and isotope scattering, and wave-like tunnelling between branches, on forces from r²SCAN+rVV10", "program": "The DFT code, phono3py 4.13 and FourPhonon 1.3, with our own scripts for the force constants", "known_error": "In our test of r²SCAN near 300 K on 7 crystals with such strongly damped phonons, it was typically a factor of 1.4 from the measured value, and mostly too low."}, "notes": ["The crystal is taken as perfectly ordered, and any mixing of its elements on one kind of site, as in a solid solution, would usually lower the conductivity, and greatly if their masses differ widely.", "The conductivity is a mean over directions, for the perfect lattice as it is at 0 K, whether or not that survives to this temperature.", "The force constants were fitted to the forces in 108 randomly displaced supercells, with Born charges found by perturbation theory with r²SCAN.", "The strongest bonds set the cubic forces' share, which says little of a loosely held atom.", "The carriers' medians are weighted by the heat that each mode carries, and that of the free path needn't be the product of the other two. These medians follow whichever modes still carry the heat, so more scattering can raise them.", "Branches are counted from the lowest at each wavevector.", "The phonons' mesh has 2,025 wavevectors, and a listed mode's share of the heat is that of all its equivalent wavevectors together. The modes nearest Γ also stand for the longer waves that the mesh misses, so their shares, and those of the lowest frequencies, depend on the mesh. The four-phonon rates are sampled at random, so the lifetime and share of a mode that is scattered mostly that way can be far off.", "Tunnelling between branches is in the conductivity, and is left out of the shares of the heat and of the medians.", "The grains' walls are taken to scatter every phonon. The values by axis within one grain have the bulk crystal's tunnelling.", "Wavevectors q are in the reciprocal axes of the conventional cell.", "The values leave out spin–orbit coupling.", "The remaining notes are on the crystal's structure and ground state.", "The gap in r²SCAN+rVV10 is typically 20 to 30% too narrow, by our tests."], "caution": "Some of these results are doubtful; see the notes after them.", "values": {"conductivity_W_per_m_K": 0.79, "conductivity_by_axis_W_per_m_K": {"a": 0.92, "b": 0.92, "c": 0.52}, "isotopically_pure_conductivity_W_per_m_K": 0.8, "conductivity_in_100_nm_grains_W_per_m_K": 0.67, "conductivity_by_axis_within_one_100_nm_grain_W_per_m_K": {"a": 0.79, "b": 0.79, "c": 0.43}, "frequency_below_which_heat_is_carried_in_100_nm_grains_cm-1": {"50%": 48, "90%": 186}, "percent_of_heat_by_the_lowest_three_branches_in_100_nm_grains": 51, "lattice_thermal_diffusivity_mm2_per_s": 0.77, "isochoric_heat_capacity_MJ_per_m3_K": 1.02, "heat_carriers": {"median_free_path_nm": 6.8, "median_speed_km_per_s": 1.7, "median_lifetime_ps": 3.8, "percent_of_heat_capacity_that_carries_half_the_heat": 2.3}, "frequency_below_which_heat_is_carried_cm-1": {"50%": 34, "90%": 181}, "percent_of_heat_by_frequency_cm-1": {"0 to 25": 37, "25 to 50": 22, "50 to 75": 15, "75 to 100": 4, "100 to 125": 1, "125 to 150": 1, "150 to 175": 7, "175 to 200": 7, "200 to 225": 6}, "percent_of_heat_by_branch": {"1": 21, "2": 22, "3": 15, "4": 2, "5": 3, "6": 2, "7 to 18": 35}, "modes_that_carry_the_most_heat": [{"branch": 3, "at": "q = (1/15, 0, 0)", "equivalent_wavevectors": 4, "frequency_cm-1": 14, "speed_km_per_s": 3.4, "lifetime_ps": 31, "percent_of_heat": 3.0}, {"branch": 2, "at": "q = (1/15, 0, 1/9)", "equivalent_wavevectors": 8, "frequency_cm-1": 11, "speed_km_per_s": 1.8, "lifetime_ps": 60, "percent_of_heat": 2.9}, {"branch": 2, "at": "q = (1/15, 1/15, 0)", "equivalent_wavevectors": 4, "frequency_cm-1": 13, "speed_km_per_s": 2.2, "lifetime_ps": 58, "percent_of_heat": 2.1}, {"branch": 2, "at": "q = (1/15, 1/15, 1/9)", "equivalent_wavevectors": 8, "frequency_cm-1": 15, "speed_km_per_s": 2.1, "lifetime_ps": 33, "percent_of_heat": 2.0}, {"branch": 3, "at": "q = (1/15, 0, 1/9)", "equivalent_wavevectors": 8, "frequency_cm-1": 18, "speed_km_per_s": 3.0, "lifetime_ps": 12, "percent_of_heat": 1.7}, {"branch": 2, "at": "q = (1/15, 0, 0)", "equivalent_wavevectors": 4, "frequency_cm-1": 9, "speed_km_per_s": 2.1, "lifetime_ps": 39, "percent_of_heat": 1.5}, {"branch": 1, "at": "q = (1/15, 0, 0)", "equivalent_wavevectors": 4, "frequency_cm-1": 6, "speed_km_per_s": 1.5, "lifetime_ps": 78, "percent_of_heat": 1.5}, {"branch": 1, "at": "q = (1/15, 0, 1/9)", "equivalent_wavevectors": 8, "frequency_cm-1": 11, "speed_km_per_s": 1.9, "lifetime_ps": 24, "percent_of_heat": 1.4}], "heat_capacity_weighted_anharmonic_linewidth_percent_of_frequency": 6.3, "that_linewidth_without_four_phonon_scattering_percent": 4.1, "cubic_forces_at_classical_thermal_displacements_percent_of_harmonic": 29, "four_phonon_percent_of_heat_carrying_phonons_scattering": 24, "tunnelling_percent_of_conductivity": 10}, "structure": {"origin_choice": 2, "cell": {"a": 5.354, "c": 8.433}, "sites": [["Rb", "2c", 0.25, 0.25, 0.365], ["Ca", "2a", 0.75, 0.25, 0], ["Sb", "2c", 0.25, 0.25, 0.803]], "relaxed_in": "r²SCAN+rVV10", "starting_structure": "a calculated one from the Materials Project"}, "ground_state": {"method": "r²SCAN+rVV10", "program": "dft", "energy_above_hull_meV_per_atom": 0, "magnetic_order": "none"}, "notes_on_the_results": {"notes": ["The conductivity would be 39% higher without four-phonon scattering, and 2% lower in the relaxation-time approximation.", "Our own correction for the longest sound waves, which phono3py's mesh samples poorly, gives 7% of the conductivity.", "Tunnelling isn't calculated again for the mean values without four-phonon scattering, with one isotope of each element and in grains, but is held at 0.08 W/(m K).", "By the fitted force constants, the lowest optical mode at Γ is 50 cm⁻¹, moving the atoms mostly perpendicular to c, with 65% of its kinetic energy on Rb and 27% on Sb; and the lowest mode of the waves that double the cell, at Z, is 20 cm⁻¹, moving the atoms mostly perpendicular to c, with 63% of its kinetic energy on Sb, 20% on Ca and 17% on Rb. Under 40 cm⁻¹ the fit can be off by tens of cm⁻¹, and can hide a weak instability.", "At 600 K its phonons are strongly damped. Heat then also shifts their frequencies, which is left out, and can change the value by a third or more.", "A separate calculation of its harmonic spectrum, by frozen waves, found no imaginary mode at its own wavevectors."]}, "run_times": {"this_property": ["Drawing of randomly displaced supercells: 1 s on 4 vCPUs (AMD EPYC).", "r²SCAN+rVV10 single point, 80 runs: from 7 s (24 atoms, 2×2×2 k-mesh) to 19 s (30 atoms, 12 k-points) on 16 vCPUs (AMD EPYC), summing to 16 min.", "r²SCAN+rVV10 single point, 32 runs: from 12 s (18 atoms, 6 k-points) to 29 s (24 atoms, 6 k-points) on 4 vCPUs (AMD EPYC), summing to 11 min.", "r²SCAN DFPT permittivity and Born charges with their ground state (6 atoms, 64 k-points, further k-points of its own for the field's response): 26 s on 4 vCPUs (AMD EPYC).", "phono3py and FourPhonon, phonon Boltzmann transport with three-phonon scattering and randomly sampled four-phonon processes, after a fit of force constants to given forces (6 atoms, 2,025 three-phonon q-points): 3.1 min on 16 vCPUs (AMD EPYC).", "Together these used 5.8 vCPU-hours."]}}